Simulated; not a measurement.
{"formula": "Tl5Mg3Cl12", "space_group": "P-62m", "property": "relaxed structure and formation energy", "method": {"name": "r²SCAN+rVV10", "program": "our DFT code"}, "notes": ["The values with spin–orbit coupling rest on a further run, with no atom moved. All the others leave it out. In our tests on six compounds, our DFT code and VASP differed by 0.01 eV per atom on average in the coupling's effect on the formation energy.", "The hull is built from a list of measured and predicted phases of these elements, in the same method. Most of those were relaxed by a learned potential and then loosely by DFT, which in a few left the potential's cell as it was.", "Without spin–orbit coupling, which lowers free atoms of Tl, Pb, Bi and Po, the cohesive energy is too high.", "The states at the Fermi level are averaged over about 0.1 eV.", "A label such as Tl1 counts that element's sites, in the structure's order.", "The formation energy is relative to hcp Tl, hcp Mg and Cl₂ molecules.", "Our list of phases has no other structure of this formula, so none was compared."], "caution": "Some of these results are doubtful; see the notes after them.", "values": {"formation_energy_eV_per_atom": -1.62, "energy_above_hull_meV_per_atom": 54, "cohesive_energy_eV_per_atom": 3.27, "band_gap_eV": 0.0, "states_at_fermi_level_per_eV_per_atom": 0.25, "unenhanced_sommerfeld_coefficient_mJ_per_K2_per_mol_of_atoms": 0.6, "density_g_per_cm3": 4.88, "volume_Å3_per_atom": 25.86, "magnetic_order": "none", "formation_energy_with_spin_orbit_eV_per_atom": -1.577, "band_gap_with_spin_orbit_eV": 0.0, "states_at_fermi_level_with_spin_orbit_per_eV_per_atom": 0.25, "dimensions_of_bonding": 3, "is_polar": false, "nearest_neighbours_Å": {"Mg–Cl": 2.51, "Tl–Cl": 3.06}, "neighbours": {"Tl1": "9 Cl (6 at 3.06 and 3 at 3.65 Å)", "Tl2": "7 Cl (4 at 3.09, 2 at 3.14 and 1 at 3.16 Å) and 2 Tl at 3.79 Å", "Mg": "6 Cl (2 at 2.51, 2 at 2.52 and 2 at 2.56 Å) [MgCl₆ octahedron, angles 83 to 98°]", "Cl1": "2 Mg at 2.51 Å (98° apart) and 3 Tl (1 at 3.16 and 2 at 3.65 Å)", "Cl2": "2 Mg at 2.56 Å (95° apart) and 2 Tl at 3.14 Å", "Cl3": "1 Mg at 2.52 Å and 4 Tl (2 at 3.06 and 2 at 3.09 Å)"}, "shortest_distances_of_other_pairs_Å": {"Mg–Mg": 3.79}, "lowest_mixture_of_other_formulas": [{"formula": "TlMgCl3", "space_group": "Pnma", "share_of_atoms": 0.75, "formation_energy_eV_per_atom": -1.85, "structure_is_from": "OQMD"}, {"formula": "Tl2Cl3", "space_group": "Pnma", "share_of_atoms": 0.25, "formation_energy_eV_per_atom": -1.147, "structure_is_from": "the Materials Project"}], "energy_above_that_mixture_meV_per_atom": 54}, "structure": {"cell": {"a": 12.547, "c": 3.794}, "sites": [["Tl", "2c", "1/3", "2/3", 0], ["Tl", "3f", 0.2806, 0, 0], ["Mg", "3g", 0.6642, 0, 0.5], ["Cl", "3f", 0.5326, 0, 0], ["Cl", "3f", 0.8015, 0, 0], ["Cl", "6k", 0.2145, 0.4462, 0.5]], "relaxed_in": "r²SCAN+rVV10", "before_relaxation": {"source": "a guess, made by putting other elements into a known structure and scaling its cell", "space_group": "P-62m", "cell": {"a": 12.517, "c": 4.091}, "sites": [["Tl", "2c", "1/3", "2/3", 0], ["Tl", "3f", 0.2883, 0, 0], ["Mg", "3g", 0.6747, 0, 0.5], ["Cl", "3f", 0.5341, 0, 0], ["Cl", "3f", 0.8207, 0, 0], ["Cl", "6k", 0.1973, 0.4473, 0.5]]}}, "notes_on_the_results": {"notes": ["DFT reaches this structure both by itself and after a learned potential has taken the relaxation's first steps. No distortion of lower symmetry was looked for, except any that an order of spins or orbitals brings, so the crystal may be unstable against one.", "Through its 9 Cl, Tl1 shares faces with 5 Tl, edges with 6 Mg, and corners with 9 Tl. Through its 7 Cl, Tl2 shares faces with 2 Tl, edges with 2 Tl and 4 Mg, and corners with 6 Tl and 2 Mg. Through its 6 Cl, Mg shares edges with 8 Tl and 2 Mg, and corners with 2 Tl.", "No moments survive from a start with parallel spins.", "In our runs, under 1% of the halogen-rich crystals that began from a measured structure were metals without moments. So the real crystal may distort, split its valences or take moments, and have a gap, though HSE06 seldom opened one in such a metal's own structure."], "on_the_method": {"known_error": "On compounds with a large volume per atom in our tests, it missed measured formation enthalpies by 0.06 eV per atom and volumes by 1.7% on average. Its competing phases and elements may have used any of our builds. Put on one zero, their energies agreed within 0.13 meV per atom in nine of ten, but about one magnetic run in fifty ended in another state."}}, "run_times": {"relaxation_and_ground_state": ["The learned potential PET-MAD, first guess at the structure, which DFT may not use (20 atoms): 10 s on 4 vCPUs (AMD EPYC).", "Our DFT code, r²SCAN+rVV10 single point, 3 runs (20 atoms): from 19 s (72 k-points, light settings) to 41 s (24 k-points, spin-polarised) on 4 vCPUs (Intel Xeon), summing to 95 s.", "Our DFT code, r²SCAN+rVV10 single point (20 atoms, 72 k-points, spin-polarised, light settings): 19 s on 16 vCPUs (Intel Xeon).", "Our DFT code, r²SCAN+rVV10 relaxation, 4 runs (20 atoms): from 15 s (63 k-points, 2 steps) to 34 s (90 k-points, 7 steps) on 16 vCPUs (Intel Xeon), summing to 95 s.", "Our DFT code, r²SCAN+rVV10 single point with band energies (20 atoms, 176 k-points, bands at 76 k-points): 25 s on 16 vCPUs (Intel Xeon).", "Our DFT code, r²SCAN+rVV10 single point with density of states (20 atoms, 72 k-points, 576-point k-mesh for the density of states): 22 s on 16 vCPUs (Intel Xeon).", "Our DFT code, r²SCAN+rVV10+SOC single point with density of states (20 atoms, 72 k-points, 576-point k-mesh for the density of states): 95 s on 16 vCPUs (Intel Xeon).", "Together these used 75 vCPU-minutes."]}}